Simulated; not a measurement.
{"formula": "AgAlSe2", "space_group": "I-42d", "property": "relaxed structure and ground state", "method": {"name": "RPBE", "program": "dft", "in_general": "The crystal is relaxed with density functional theory in a plane-wave PAW code, using RPBE, a GGA functional, with spin. DFT starts from a learned potential's guess (PET-MAD or PET-OMat) where that lies near the starting structure, and from the starting structure too where the guess goes far. A few collinear magnetic orders are tried wherever a moment survives, and the relaxation keeps the starting symmetry unless such an order lowers it. All this is at 0 K, for perfectly ordered crystals, without zero-point energy, spin–orbit coupling, a Hubbard U or long-range dispersion forces."}, "values": {"volume_Å3_per_atom": 26.27, "density_g_per_cm3": 4.63, "formation_energy_eV_per_atom": -0.597, "band_gap_eV": 1.19, "least_direct_gap_eV": 1.19, "magnetic_order": "none"}, "structure": {"cell": {"a": 6.126, "c": 11.204}, "sites": [["Ag", "4a", 0, 0, 0], ["Al", "4b", 0, 0, 0.5], ["Se", "8d", 0.2894, 0.25, 0.125]], "relaxed_in": "RPBE", "starting_structure": "a measured one from the Crystallography Open Database", "before_relaxation": {"space_group": "I-42d", "cell": {"a": 5.956, "c": 10.75}, "sites": [["Ag", "4a", 0, 0, 0], ["Al", "4b", 0, 0, 0.5], ["Se", "8d", 0.27, 0.25, 0.125]]}}, "measured": ["Measured at an unlisted temperature: a = 5.956 Å and c = 10.750 Å (Hahn et al., Zeitschrift für anorganische und allgemeine Chemie, 1953; COD 1509160). The relaxed volume is 10.3% larger. In the measured cell, the relaxed fractional coordinates put every atom within 0.12 Å of its measured place."], "notes_on_the_results": {"notes": ["Relaxed AgAlSe₂: space group I-42d, 8 atoms in the primitive cell, 26.27 Å³ per atom, 4.63 g/cm³", "Neighbours: Ag has 4 Se at 2.73 Å [AgSe₄ tetrahedron, angles 105 to 118°]. Al has 4 Se at 2.44 Å [AlSe₄ tetrahedron]. Se has 2 Al at 2.44 Å (116° apart) and 2 Ag at 2.73 Å.", "Formation energy: −0.597 eV per atom, from fcc Ag (space group Fm-3m), fcc Al (space group Fm-3m) and trigonal Se (space group P3_121).", "Magnetism: no moments survive from a start with parallel spins.", "Band gap (RPBE): 1.19 eV, direct, at Γ."]}, "run_times": {"this_calculation": ["RPBE single point, 2 runs (8 atoms): 7 s (75 k-points, spin-polarised) and 8 s (200 k-points) on 4 vCPUs (AMD EPYC).", "RPBE relaxation (8 atoms, 75 k-points, 5 steps): 8 s on 4 vCPUs (AMD EPYC).", "RPBE single point with band energies, 2 runs (8 atoms, 75 k-points): 5 s (bands at 3 k-points) and 10 s (bands at 49 k-points) on 4 vCPUs (AMD EPYC).", "Together these used 2.5 vCPU-minutes."]}}